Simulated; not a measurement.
{"formula": "Cs2RbTlF6", "space_group": "Fm-3m", "property": "spin–orbit splittings at the band edges", "method": {"name": "r²SCAN with spin–orbit coupling", "program": "dft", "known_error": "In our tests on 11 semiconductors with no atom heavier than tellurium, r²SCAN's split-off energies were typically 5% under the measured ones (in Carrier and Wei, arXiv:cond-mat/0403409), while its gaps are usually too narrow, and its spin splittings have had only one test against measurement (Sakano et al., arXiv:1205.3005)."}, "notes": ["The bands, and so the gap, were made self-consistent with spin–orbit coupling, with no atom moved.", "The crystal has an inversion, which with time reversal keeps every level twofold, so no band's spins are split.", "The remaining notes are on the crystal's structure and ground state.", "The gap of a halide in r²SCAN is typically 25 to 35% too narrow, by our tests."], "structure": {"cell": {"a": 9.606}, "sites": [["Cs", "8c", 0.25, 0.25, 0.25], ["Rb", "4a", 0, 0, 0], ["Tl", "4b", 0.5, 0.5, 0.5], ["F", "24e", 0.2746, 0, 0]], "relaxed_in": "r²SCAN", "starting_structure": "a calculated one from the Materials Project"}, "values": {"r²SCAN_gap_without_the_coupling_eV": 4.51, "r²SCAN_gap_with_the_coupling_eV": 4.47, "valence_top_at": "L", "conduction_bottom_at": "Γ", "valence_spin_splitting_meV": 0, "valence_spin_splitting_coefficient_α_eV_Å": 0, "conduction_spin_splitting_meV": 0, "conduction_spin_splitting_coefficient_α_eV_Å": 0}, "ground_state": {"method": "r²SCAN", "program": "dft", "energy_above_hull_meV_per_atom": 7, "magnetic_order": "none"}, "notes_on_the_results": {"notes": ["Without the coupling, neither edge is a threefold level that lies clear of the other bands, so no split-off energy is given.", "The remaining notes are on the crystal's structure and ground state.", "The crystal lies 7 meV per atom above another structure of this formula, one from OQMD in space group P2_1/c."]}, "run_times": {"this_property": ["r²SCAN+SOC single point with band energies (10 atoms, 4×4×4 k-mesh, with a search for the band edges over many further k-points): 6 s on 16 vCPUs (AMD EPYC)."]}}